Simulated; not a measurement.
{"material": "amorphous SiO₂/largely crystalline HfO₂ with an oxide layer of 75% V and 25% Lu", "family": "dipole layers between amorphous silica and largely crystalline hafnia", "design": {"dopant": "Lu", "codopant": "V", "share": 75}, "added_cations_1e14_per_cm2": {"Lu": 1.81, "V": 5.44}, "method": "Learned potentials made this structure. NEP89 quenched the two films, and PET-MAD relaxed them, and then, with every mass set to 25 u, melted the middle of the stack at 5000 K, held it at 3200 K for 4.5 ps, cooled it to 1400 K in 9 ps and then to 100 K, and relaxed it. r²SCAN at 500 eV (PAW, Γ point, dipole correction) then relaxed it for up to 12 steps, towards 0.12 eV/Å. Atoms tagged 0 stayed where the potentials put them, and those tagged 2 moved as one body. The undoped stacks' and crystalline oxides' values were calculated beforehand in the DFT code, with the same PAW files. A threshold shift is the vacuum step of a blank, which is the same stack with a layer of HfO₂, less this stack's.", "check_against_measurements": "This method missed its check: for six elements, differences between mean shifts were 0.32 V off, where 0.25 was allowed and predicting no change gives 0.44. That supports a large change's direction, and not its size. The other quantities are unchecked. No measured shift was compared for Lu. No measured shift was compared for V.", "limits": "There is no silicon channel, gate metal or fixed charge, and the layer was put at the interface by hand. The potentials have no explicit long-range electrostatics. PET-MAD's energies favour large dipoles more than r²SCAN's do, so it probably exaggerates differences between layers. The slab's free faces can set its gap. The melt's height is fixed by an assumed volume for each oxide, which the added thickness mostly repeats.", "note": "This is one small glass. Its step scatters from glass to glass by 0.6 to 1.2 V, depending on the layer, so only the mean of many is a prediction. A state's shares are as the DFT code divides it among the atoms, and another division would give other shares.", "zero_of_the_shifts": "The blank only adds HfO₂ to HfO₂, which should shift nothing, yet its vacuum step lies 0.26 ± 0.05 V from that of the stack with no layer, for an unknown cause. So the zero of these shifts is unsure by about that much, and those from the blank were mostly more negative than the measured ones. This layer's mean shift is negative from the blank and positive from the stack with no layer, so the calculation doesn't show which way it moves a threshold.", "threshold_shift_of_all_cells_V": {"mean": -0.112, "standard_error": 0.066, "cells": 127, "mean_from_the_stack_with_no_layer": 0.15}, "r2SCAN": {"vacuum_step_hafnia_less_silica_eV": 0.445, "slab_gap_eV": 1.242, "highest_filled_state_shares": {"Si": 0.0, "O": 0.94, "Hf": 0.05, "V": 0.01, "Lu": 0.0}, "lowest_empty_state_shares": {"Si": 0.0, "O": 0.27, "Hf": 0.01, "V": 0.72, "Lu": 0.0}, "threshold_shift_V": -0.841, "largest_force_left_eV_per_angstrom": 0.221, "dopants": {"Lu": {"effective_coordination_number": 5.59, "oxygen_bond_angstrom": 2.218, "share_of_its_oxygens_on_Si": 0.33, "share_of_its_oxygens_on_Hf": 0.67}, "V": {"effective_coordination_number": 4.22, "oxygen_bond_angstrom": 1.754, "share_of_its_oxygens_on_Si": 0.12, "share_of_its_oxygens_on_Hf": 0.67}}, "Si_O_Si_bridges": 42, "oxygens_on_one_Si": 12, "O_O_bonds": 0}, "structure_from_the_learned_potentials": {"cell_angstrom": [10.5, 10.5, 31.0], "elements": "Si O O Si Si Si Si O O Si Si O Si O O O O O O Si O O Si O O O O Si O Si O Si O O O O O O Si O O O Si O Si O Si Si O Si O Si Si O O Si O O O O O O O Si O Si O O O O O O O O O O Hf O O O O O O Hf Hf O Hf Hf Hf Hf O Hf O O Hf Hf Hf O O O O O O Hf Hf O O O O O O O Hf O O Hf O O O O O Hf O Hf O O O O O O O Hf O Hf O Hf Hf O O O Hf O Hf Hf O V O V O O O O V O O O O O O O O V Lu V V Lu O O O O", "tags": "11100111110010101000110110011010100010101011100001110010100110110111010111121121121111111211121121112122112111212211122121112212122112112111221111111111111111111111111111", "positions_angstrom": [[4.31, 4.171, 14.19], [4.924, 6.089, 9.987], [1.467, 9.178, 14.628], [3.596, 3.694, 6.804], [5.059, 10.08, 8.624], [8.911, 2.469, 12.112], [2.833, 8.624, 13.912], [9.715, 1.112, 11.782], [2.814, 4.566, 13.671], [10.36, 9.167, 14.307], [6.963, 6.134, 8.392], [6.933, 4.547, 8.682], [9.554, 10.032, 11.47], [4.485, 0.013, 5.414], [7.629, 1.981, 12.927], [4.47, 0.942, 7.928], [3.269, 1.136, 14.324], [0.477, 1.61, 8.071], [4.698, 9.013, 7.477], [1.615, 8.083, 7.263], [6.004, 7.732, 11.759], [10.347, 5.876, 9.52], [4.222, 6.594, 6.757], [3.322, 9.584, 12.72], [8.506, 3.488, 10.835], [10.227, 4.294, 7.414], [6.672, 10.283, 8.791], [4.095, 0.466, 13.116], [7.318, 5.016, 13.172], [5.058, 1.201, 6.411], [4.519, 0.162, 16.873], [3.952, 9.093, 6.013], [9.954, 10.089, 9.884], [4.401, 7.62, 5.477], [2.312, 8.982, 6.054], [0.42, 6.954, 7.191], [7.303, 7.553, 13.847], [8.428, 6.353, 7.689], [3.877, 4.869, 9.657], [5.656, 6.439, 7.5], [10.392, 9.174, 12.639], [4.059, 3.789, 8.352], [4.824, 2.794, 11.555], [3.799, 3.871, 10.922], [7.355, 3.29, 9.679], [4.502, 2.638, 5.96], [7.608, 0.792, 7.892], [0.862, 3.185, 7.888], [8.03, 2.126, 8.763], [7.552, 7.885, 12.23], [2.154, 4.252, 18.3], [1.158, 5.173, 10.142], [9.959, 5.845, 7.93], [2.048, 3.235, 6.788], [8.048, 9.416, 11.82], [10.395, 0.1, 8.325], [6.942, 7.373, 9.442], [1.39, 3.783, 9.315], [3.802, 5.15, 6.156], [4.747, 9.031, 9.886], [4.181, 1.324, 11.713], [8.996, 0.065, 7.463], [1.017, 5.327, 11.783], [5.529, 7.614, 10.231], [0.916, 9.347, 8.064], [1.848, 5.756, 13.195], [6.059, 2.77, 10.501], [5.602, 0.099, 13.599], [6.688, 1.162, 6.576], [2.566, 5.832, 9.795], [2.917, 7.122, 7.672], [8.696, 6.832, 11.8], [0.18, 2.142, 18.98], [3.872, 0.431, 21.544], [10.164, 6.437, 18.148], [6.734, 0.37, 25.586], [10.243, 6.039, 16.154], [1.738, 5.664, 16.171], [8.664, 6.146, 23.946], [3.519, 7.818, 22.142], [9.994, 4.026, 17.225], [9.928, 4.106, 23.204], [2.628, 7.159, 13.22], [6.181, 8.181, 19.661], [9.891, 7.894, 19.666], [7.064, 3.387, 18.716], [2.786, 7.475, 20.396], [5.526, 2.444, 22.632], [0.087, 2.479, 22.157], [5.262, 5.946, 24.455], [9.249, 7.585, 21.705], [7.45, 0.214, 21.004], [4.195, 8.792, 19.78], [3.574, 9.537, 24.414], [0.392, 4.632, 19.275], [10.349, 6.042, 22.611], [7.6, 7.724, 23.24], [6.898, 8.725, 21.455], [6.534, 4.787, 16.284], [5.18, 5.564, 14.276], [6.646, 4.947, 25.43], [3.579, 5.493, 20.648], [0.366, 7.647, 23.71], [5.494, 9.988, 24.395], [0.856, 0.186, 19.597], [5.995, 6.22, 19.07], [7.408, 2.812, 23.496], [6.217, 6.341, 22.767], [8.059, 8.223, 18.783], [4.609, 4.67, 17.889], [1.986, 2.609, 23.33], [1.179, 8.789, 20.558], [2.738, 0.681, 23.158], [6.06, 8.017, 24.566], [6.256, 1.853, 20.726], [4.912, 4.247, 19.847], [0.639, 6.296, 20.493], [6.379, 0.402, 22.778], [4.62, 4.233, 23.432], [2.582, 0.474, 18.739], [3.508, 6.677, 24.958], [2.852, 4.196, 22.344], [4.642, 2.281, 18.496], [7.3, 0.679, 14.358], [8.543, 9.403, 23.857], [9.887, 0.938, 23.301], [0.899, 1.701, 16.365], [8.899, 2.533, 25.535], [1.169, 3.78, 21.001], [1.835, 5.772, 22.923], [4.454, 1.423, 23.982], [4.392, 0.541, 19.657], [8.74, 2.05, 21.062], [8.176, 1.062, 24.416], [9.379, 9.987, 20.739], [10.212, 9.442, 22.631], [8.3, 4.189, 24.631], [1.184, 0.888, 21.445], [6.545, 4.26, 21.172], [9.055, 4.46, 20.196], [2.458, 7.805, 23.713], [1.453, 9.736, 23.462], [5.852, 3.056, 17.003], [9.355, 5.328, 12.976], [6.808, 9.674, 15.867], [6.895, 5.929, 14.53], [4.271, 6.387, 16.413], [2.902, 5.58, 17.411], [4.192, 3.37, 15.628], [5.082, 3.284, 13.082], [8.894, 1.126, 17.211], [9.863, 3.437, 12.956], [7.722, 3.373, 20.301], [4.054, 2.996, 21.181], [5.38, 8.263, 17.61], [6.981, 7.005, 16.254], [9.888, 8.016, 15.476], [10.419, 9.374, 18.309], [6.731, 1.922, 15.719], [4.004, 8.623, 15.074], [8.749, 5.459, 14.972], [5.768, 6.224, 17.223], [3.004, 1.595, 16.296], [10.143, 2.249, 17.327], [5.17, 9.26, 16.254], [8.728, 9.364, 16.938], [9.243, 10.287, 14.742], [0.488, 5.953, 14.065], [6.336, 10.248, 19.376], [2.585, 6.886, 18.383]]}, "structure_after_r2SCAN": {"cell_angstrom": [10.5, 10.5, 31.0], "elements": "Si O O Si Si Si Si O O Si Si O Si O O O O O O Si O O Si O O O O Si O Si O Si O O O O O O Si O O O Si O Si O Si Si O Si O Si Si O O Si O O O O O O O Si O Si O O O O O O O O O O Hf O O O O O O Hf Hf O Hf Hf Hf Hf O Hf O O Hf Hf Hf O O O O O O Hf Hf O O O O O O O Hf O O Hf O O O O O Hf O Hf O O O O O O O Hf O Hf O Hf Hf O O O Hf O Hf Hf O V O V O O O O V O O O O O O O O V Lu V V Lu O O O O", "tags": "11100111110010101000110110011010100010101011100001110010100110110111010111121121121111111211121121112122112111212211122121112212122112112111221111111111111111111111111111", "positions_angstrom": [[4.396, 4.583, 14.116], [4.924, 6.113, 10.013], [1.491, 9.498, 14.574], [3.596, 3.694, 6.804], [5.059, 10.08, 8.624], [8.891, 2.633, 12.054], [2.824, 8.889, 13.862], [9.74, 1.322, 11.671], [2.888, 4.896, 13.589], [10.397, 9.582, 14.236], [6.963, 6.134, 8.392], [6.933, 4.547, 8.682], [9.541, 10.236, 11.43], [4.485, 0.013, 5.414], [7.551, 2.068, 12.723], [4.47, 0.942, 7.928], [3.229, 1.584, 14.384], [0.477, 1.61, 8.071], [4.698, 9.013, 7.477], [1.615, 8.083, 7.263], [6.056, 7.839, 11.727], [10.35, 5.884, 9.514], [4.222, 6.594, 6.757], [3.341, 9.931, 12.761], [8.558, 3.628, 10.753], [10.227, 4.294, 7.414], [6.672, 10.283, 8.791], [4.082, 0.777, 13.309], [7.356, 5.298, 13.118], [5.058, 1.201, 6.411], [4.478, 0.473, 16.637], [3.952, 9.093, 6.013], [9.97, 10.167, 9.868], [4.401, 7.62, 5.477], [2.312, 8.982, 6.054], [0.42, 6.954, 7.191], [7.325, 7.893, 13.82], [8.428, 6.353, 7.689], [3.888, 4.884, 9.651], [5.656, 6.439, 7.5], [10.398, 9.442, 12.598], [4.059, 3.789, 8.352], [4.928, 2.978, 11.61], [3.796, 3.897, 10.914], [7.388, 3.323, 9.656], [4.502, 2.638, 5.96], [7.608, 0.792, 7.892], [0.862, 3.185, 7.888], [8.03, 2.126, 8.763], [7.589, 8.105, 12.195], [2.266, 4.931, 18.16], [1.169, 5.191, 10.124], [9.959, 5.845, 7.93], [2.048, 3.235, 6.788], [8.036, 9.633, 11.754], [10.395, 0.1, 8.325], [6.936, 7.387, 9.42], [1.39, 3.783, 9.315], [3.802, 5.15, 6.156], [4.728, 9.046, 9.88], [4.412, 1.491, 11.884], [8.996, 0.065, 7.463], [1.03, 5.457, 11.754], [5.537, 7.641, 10.227], [0.916, 9.347, 8.064], [1.87, 6.031, 13.12], [6.096, 2.882, 10.495], [5.501, 0.33, 14.05], [6.688, 1.162, 6.576], [2.572, 5.841, 9.753], [2.917, 7.122, 7.672], [8.774, 7.086, 11.794], [0.258, 2.843, 18.878], [3.963, 1.266, 21.396], [10.275, 7.11, 18.037], [6.826, 1.139, 25.448], [10.289, 6.564, 16.068], [1.831, 6.451, 16.083], [8.756, 6.916, 23.807], [3.588, 8.667, 21.986], [10.076, 4.697, 17.131], [10.02, 4.875, 23.066], [2.576, 7.476, 13.076], [6.319, 8.942, 19.472], [10.012, 8.583, 19.554], [7.231, 4.016, 18.579], [2.863, 8.295, 20.254], [5.621, 3.198, 22.469], [0.201, 3.249, 22.054], [5.354, 6.716, 24.317], [9.338, 8.329, 21.563], [7.54, 0.947, 20.86], [4.321, 9.558, 19.598], [3.666, 10.307, 24.275], [0.532, 5.358, 19.152], [10.443, 6.814, 22.494], [7.692, 8.494, 23.101], [6.98, 9.475, 21.286], [6.591, 5.338, 16.116], [5.232, 5.987, 14.124], [6.738, 5.717, 25.291], [3.658, 6.387, 20.616], [0.458, 8.417, 23.571], [5.586, 10.758, 24.257], [0.919, 0.922, 19.494], [6.219, 6.93, 19.022], [7.5, 3.582, 23.358], [6.294, 7.114, 22.608], [8.2, 8.925, 18.672], [4.793, 5.238, 17.928], [2.078, 3.379, 23.192], [1.241, 9.541, 20.507], [2.83, 1.451, 23.02], [6.152, 8.786, 24.427], [6.334, 2.56, 20.559], [5.102, 5.317, 19.886], [0.775, 7.036, 20.362], [6.471, 1.171, 22.64], [4.712, 5.003, 23.294], [2.647, 1.149, 18.616], [3.599, 7.447, 24.819], [2.95, 4.968, 22.225], [4.697, 2.611, 18.043], [7.342, 1.09, 14.429], [8.634, 10.173, 23.718], [9.978, 1.707, 23.162], [0.997, 2.394, 16.297], [8.991, 3.303, 25.397], [1.292, 4.519, 20.872], [1.927, 6.542, 22.785], [4.546, 2.193, 23.844], [4.502, 1.196, 19.506], [8.834, 2.776, 20.944], [8.268, 1.832, 24.278], [9.474, 10.751, 20.587], [10.32, 10.217, 22.489], [8.392, 4.958, 24.492], [1.264, 1.634, 21.328], [6.742, 4.962, 21.106], [9.183, 5.171, 20.042], [2.549, 8.575, 23.575], [1.545, 10.506, 23.323], [5.992, 3.618, 16.938], [9.402, 5.542, 12.935], [6.999, 10.16, 15.917], [6.972, 6.248, 14.46], [4.466, 6.821, 16.285], [3.04, 6.244, 17.27], [4.296, 3.889, 15.59], [5.184, 3.641, 13.062], [9.007, 1.756, 17.112], [9.739, 3.604, 12.996], [7.865, 4.073, 20.168], [4.219, 3.878, 21.003], [5.464, 8.752, 17.396], [7.278, 7.48, 16.321], [9.868, 8.482, 15.384], [10.595, 10.034, 18.213], [6.879, 2.523, 15.593], [4.0, 8.843, 15.002], [8.818, 5.841, 14.879], [5.972, 6.832, 17.162], [3.121, 2.165, 16.416], [10.224, 2.916, 17.226], [5.243, 9.723, 15.953], [8.915, 9.971, 16.861], [9.37, 10.798, 14.648], [0.529, 6.192, 14.01], [6.484, 10.968, 19.189], [2.823, 7.558, 18.265]]}, "run_times": ["melt and quench of 2 cells with the learned potential PET-MAD, 64 runs (170 atoms): 2,165 to 5,495 s each on 4 vCPUs (AMD EPYC, Intel Xeon).", "r²SCAN relaxation, 128 runs (170 atoms): 115 to 897 s each on 16 vCPUs (AMD EPYC, Intel Xeon).", "HSE06 single point, 4 runs (170 atoms): 672 to 1,406 s each on 16 vCPUs (AMD EPYC, Intel Xeon)."]}